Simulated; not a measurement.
{"formula": "Li2ScInO4", "space_group": "P2/m", "property": "Bader charges", "method": {"name": "r²SCAN, with Bader's analysis of the density", "program": "our DFT code", "known_error": "In our tests on over 100 crystals, our DFT code's and VASP's mean charges of an element differed by 0.01 e in the median, and by about 0.3 e at most, in perchlorates, where our DFT code's match a calculation with all the electrons."}, "notes": ["A Bader charge is not an oxidation state: in a salt it's usually smaller, and in an alloy it also counts how the atoms share the space.", "Our own script averages the atoms' charges, and gives any maximum of the density on a bond between two like atoms of a non-metal or metalloid to those atoms.", "The remaining notes are on the crystal's structure and ground state.", "The gap in r²SCAN is typically 20 to 30% too narrow, by our tests."], "structure": {"cell": {"a": 5.277, "b": 3.136, "c": 5.416, "beta": 110.11}, "sites": [["Li", "1a", 0, 0, 0], ["Li", "1f", 0, 0.5, 0.5], ["Sc", "1e", 0.5, 0.5, 0], ["In", "1g", 0.5, 0, 0.5], ["O", "2m", 0.2666, 0, 0.7655], ["O", "2n", 0.262, 0.5, 0.2486]], "relaxed_in": "r²SCAN", "starting_structure": "a calculated one from the Alexandria database"}, "values": {"mean_charges_e": {"Li": 0.91, "Sc": 2.06, "In": 1.87, "O": -1.44}, "mean_basin_volumes_Å3": {"Li": 3.2, "Sc": 8.2, "In": 11.3, "O": 14.5}}, "ground_state": {"method": "r²SCAN", "program": "our DFT code", "energy_above_hull_meV_per_atom": 54, "magnetic_order": "none"}, "run_times": {"this_property": ["Our DFT code, r²SCAN single point with Bader charges (8 atoms, 432 k-points): 21 s on 4 vCPUs (Intel Xeon)."]}}